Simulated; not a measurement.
{"formula": "Rb3Ac2BiS6", "space_group": "C2/m", "property": "point defect", "of": {"defect": "Ac vacancy"}, "method": {"name": "HSE06 supercell at one k-point, with the atoms held where r²SCAN+rVV10 left them after a search in PBEsol, and corrected for its size", "program": "VASP 6.6.1, with our DFT code for the band gap and the permittivities, and pydefect 0.10.1 for the correction", "known_error": "This sort of defect wasn't checked systematically, but donors' levels deeper than 0.1 eV were 0.3 eV from measured ones on average, and anion vacancies' 0.5 eV."}, "notes": ["Charges from +3 to −3 were calculated, in a supercell of 48 atoms whose images lie 11.8 Å apart. There, at one mean-value k-point, away from Γ, VASP relaxed 47 defect structures with PBEsol, and then, with r²SCAN+rVV10, the best at each charge that the defect held. A relaxation stops, often at its first step in the second functional, once it is predicted to gain under 4 meV more in the first or 8 meV in the second, and that gain is counted. One that runs out of steps may have up to 50 meV left. The size correction (after Kumagai and Oba) uses a static permittivity of 9 to 22 by axis.", "At a charge of −1 or above, the vacancy's holes can bond the anions around it in many ways. So further starting structures brought those anions together, or moved one towards the empty site. The most promising new structures, if any, were also relaxed in r²SCAN+rVV10, and count where it finds them clearly lower. A still lower one isn't ruled out.", "In such a compound of Bi, HSE06's gap may be too wide as well as too narrow, and the levels' depths err with it.", "The remaining notes are on the crystal's structure and ground state.", "Without spin–orbit coupling, the gap in r²SCAN+rVV10 of a compound of Pb, Bi or Po can be far wider than the real one, as it is in PbTe and Bi₂Te₃.", "With spin–orbit coupling a gap in r²SCAN+rVV10 is usually too narrow, so it needn't be nearer the real one than the gap without."], "caution": "Some of these results are doubtful; see the notes after them.", "structure": {"cell": {"a": 7.508, "b": 13.004, "c": 8.04, "beta": 108.14}, "sites": [["Rb", "2a", 0, 0, 0], ["Rb", "4g", 0, 0.3337, 0], ["Bi", "2d", 0, 0.5, 0.5], ["Ac", "4h", 0, 0.1667, 0.5], ["S", "4i", 0.2467, 0, 0.7055], ["S", "8j", 0.2295, 0.3391, 0.7059]], "relaxed_in": "r²SCAN+rVV10", "starting_structure": "a calculated one from the Alexandria database"}, "values": {"host_band_gap_eV": 3.76, "stable_charges": null, "transition_levels": [{"charges": "+3/+1", "above_valence_band_eV": null, "below_conduction_band_eV": null}, {"charges": "+1/-3", "above_valence_band_eV": null, "below_conduction_band_eV": null}]}, "ground_state": {"method": "r²SCAN+rVV10", "program": "our DFT code", "energy_above_hull_meV_per_atom": 3, "magnetic_order": "none"}, "notes_on_the_results": {"notes": ["VASP then ran HSE06 on six of the defect's structures and on the perfect cell, with the atoms held. Those are the states that were stable in r²SCAN or might become so, and the hybrid hasn't tested any other charge. The valence-band top is the perfect cell's highest level, moved by r²SCAN's step from its k-point to the true top, and the gap of 3.8 eV is HSE06's by our DFT code. These values leave out spin–orbit coupling, which narrows the ground state's gap by 0.53 eV.", "As the Fermi level rises through the gap, the defect's charge seems to go from +3 to +1, then −3. (+3/+1) isn't settled, and came out 0.93 eV above the valence-band top and 2.82 eV below the conduction-band bottom. It takes more than one electron at once (negative U), and there the charge +2 lies 0.42 eV higher. (+1/−3) isn't settled: at a charge of 0, its hole might trap itself in so polar a crystal, and no distortion that would trap it was calculated. The charge of +1 may not be stable at all, since the state at a charge of 0 may lie lower.", "Counting from the valence-band top, the study from r²SCAN+rVV10's energies, in the same gap, has (+3/+1) at 0.83 eV; (+1/−3) unsettled at 1.28 eV.", "At a charge of −3, its 6 nearest S (at first 2.99 Å away) move about 0.15 Å outwards. At a charge of +1, one S atom nearby moves 2.4 Å towards the site, and then has 2 S at 2.10 Å. At a charge of +3, one S atom nearby moves 3.4 Å, into the empty site, and then has 3 S at 2.08 Å.", "These further numbers aren't settled. By HSE06's own states, at +3, +2, +1, −1, −2 and −3, (+1/−3) lies 1.39 eV above the valence-band top.", "At a charge of +3 it has in effect become S on Ac's site beside a vacancy of S. No barrier to that change was calculated, so a plain vacancy may persist, with other levels. Only the nearest neighbours are listed, so longer bonds may be left out.", "The study in r²SCAN has these doubts, which the hybrid hasn't tested. With the Fermi level at the conduction-band bottom, Rb on Ac's site and a distant vacancy of Rb together cost 0.6 eV less, so there this vacancy may turn into such a pair. With the Fermi level at the conduction-band bottom, Bi on Ac's site and a distant vacancy of Bi together cost 2.5 eV less, so there this vacancy may turn into such a pair."]}, "run_times": {"this_property": ["Our DFT code, r²SCAN single point, 2 runs (12 atoms): 9 s (3×3×3 k-mesh) and 23 s (5×5×5 k-mesh) on 4 vCPUs (AMD EPYC).", "Our DFT code, r²SCAN single point with band energies, 3 runs (12 atoms, 3×3×3 k-mesh): from 13 s (bands at 75 k-points) to 14 s (bands at 78 k-points) on 16 vCPUs (AMD EPYC), summing to 40 s.", "Our DFT code, r²SCAN single point with band energies (12 atoms, 63 k-points, bands at 4 k-points): 28 s on 4 vCPUs (AMD EPYC).", "Our DFT code, HSE06 single point with band energies (12 atoms, 18 k-points, bands at 6 k-points): 3.9 min on 16 vCPUs (AMD EPYC).", "Our DFT code, r²SCAN DFPT Γ-point phonons, permittivity and Born charges with their ground state (12 atoms, 3×3×3 k-mesh, 4×4×4 k-mesh for the field's response in a reduced basis, 384-point k-mesh for the sum of the electric susceptibility): 3.8 min on 16 vCPUs (AMD EPYC).", "pydefect, finite-size charge corrections, 61 runs: 2 to 4 s each on 4 vCPUs (AMD EPYC), summing to 2.4 min.", "Its runs, timed or not, include those on the perfect crystal, and the semilocal search for the defect's structures."]}}